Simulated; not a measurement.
{"formula": "AgCd2GaSe4", "space_group": "I-42m", "property": "point defect", "of": {"defect": "Ga vacancy"}, "method": {"name": "r²SCAN+rVV10 supercell at one k-point, searched from several starting structures in PBEsol, corrected for its size, and set against HSE06's band edges", "program": "VASP 6.6.1, with our DFT code for the band edges and the permittivity, and pydefect 0.10.1 for the correction", "known_error": "This sort of defect wasn't checked systematically, but donors' levels deeper than 0.1 eV were 0.4 eV from measured ones on average, and anion vacancies' 0.6 eV; formation energies were 0.5 eV off for Schottky and Frenkel pairs, nearly all in halides, and a like calculation of neutral oxygen vacancies was 0.8 eV off."}, "notes": ["Charges from +3 to −3 were calculated, in a supercell of 48 atoms whose images lie 11.2 Å apart. There, at one mean-value k-point, away from Γ, VASP relaxed 38 defect structures with PBEsol, and then, with r²SCAN+rVV10, the best at each charge that the defect held. A relaxation stops, often at its first step in the second functional, once it is predicted to gain under 4 meV more in the first or 8 meV in the second, and that gain is counted. One that runs out of steps may have up to 50 meV left. The size correction (after Kumagai and Oba) uses a static permittivity of 10.1 to 10.2 by axis.", "The remaining notes are on the crystal's structure and ground state.", "r²SCAN+rVV10 puts Cu's and Ag's filled d levels too high, so such a compound's gap is typically 0.6 to 1.1 eV too narrow, and can close."], "caution": "Some of these results are doubtful; see the notes after them.", "values": {"host_band_gap_eV": 1.44, "stable_charges": [2, 0, -1, -2, -3], "further_charges_may_be_stable": true, "transition_levels": [{"charges": "+2/0", "above_valence_band_eV": 0.15, "below_conduction_band_eV": 1.29}, {"charges": "0/-1", "above_valence_band_eV": 0.79, "below_conduction_band_eV": 0.66}, {"charges": "-1/-2", "above_valence_band_eV": 0.95, "below_conduction_band_eV": 0.49}, {"charges": "-2/-3", "above_valence_band_eV": 1.38, "below_conduction_band_eV": 0.07}], "formation_energy_with_fermi_level_at_valence_band_top_eV": {"+3": 2.06, "+2": 1.93, "+1": 2.11, "0": 2.23, "-1": 3.02, "-2": 3.97, "-3": 5.35}, "formation_energy_with_fermi_level_in_mid_gap_eV": 2.23, "growth_for_these_energies": {"favours_the_defect": "most", "chemical_potentials_from_elements_at_0_K_eV": {"Ga": -1.8}, "in_equilibrium_with": ["solid AgGaSe₂ from the Materials Project", "solid AgSe₂ (structure by analogy)"]}, "opposite_growth": {"chemical_potentials_from_elements_at_0_K_eV": {"Ga": -1.18}, "in_equilibrium_with": ["elemental Ag", "solid CdSe from the Materials Project", "solid AgGaSe₂ from the Materials Project", "solid CdGa₂Se₄ from the Materials Project"], "adds_to_formation_energy_eV": 0.61}, "unpaired_electrons": {"+2": 1, "0": 1, "-1": null, "-2": 1, "-3": 0}, "capture_of_a_carrier": {"charge_before": -1, "captures": "hole", "zero_phonon_line_eV": 0.79, "relaxation_energy_eV": 0.43, "mean_phonon_energy_meV": 4, "huang_rhys_factor": 113.9, "classical_barrier_to_nonradiative_capture_eV": 0.07, "emission_peak_if_radiative_eV": 0.36, "emission_width_at_300_K_eV": 0.35}}, "structure": {"cell": {"a": 6.053, "c": 11.533}, "sites": [["Ag", "2a", 0, 0, 0], ["Cd", "4d", 0, 0.5, 0.25], ["Ga", "2b", 0, 0, 0.5], ["Se", "8i", 0.2334, 0.2334, 0.383]], "relaxed_in": "r²SCAN+rVV10", "starting_structure": "a calculated one from the Alexandria database"}, "ground_state": {"method": "r²SCAN+rVV10", "program": "our DFT code", "energy_above_hull_meV_per_atom": 2, "magnetic_order": "none"}, "notes_on_the_results": {"notes": ["Aligned by the mean electrostatic potential, HSE06's valence-band top lies 0.33 eV below r²SCAN+rVV10's, and its conduction-band bottom 0.26 eV above r²SCAN+rVV10's, whose gap is 0.85 eV with the supercell's settings. Unless it is said below, a deep level stays put while those edges move, so its depth changes by that edge's shift.", "The level (+2/0) takes more than one electron at once, but there the charge +1 lies 0.03 eV higher, so near that a negative U isn't shown.", "At a charge of −3, its 4 nearest Se (at first 2.41 Å away) move about 0.2 Å inwards. At a charge of −2, with one unpaired electron and 39% of the atoms' spin on two Se, its 4 nearest Se (at first 2.41 Å away) move about 0.2 Å inwards. At a charge of −1, with two unpaired electrons and 56% of the atoms' spin on four Se and one Ag, its 4 nearest Se (at first 2.41 Å away) move about 0.2 Å inwards. At a charge of 0, with one unpaired electron and 53% of the atoms' spin on two Se, its 4 nearest Se (at first 2.41 Å away) move by 0.2 to 0.6 Å inwards, and two Se have formed a bond of 2.42 Å. At a charge of +2, with one unpaired electron and 71% of the atoms' spin on three Se, one Se atom nearby moves 2.5 Å, into the empty site, and then has 3 Se at 2.46 to 2.56 Å.", "At a charge of +1 it or the atoms near it can rearrange, but the best such structure that was found misses being stable by 0.03 eV where it comes nearest: one Se atom nearby moves 1.9 Å towards the site, and then has 2 Se at 2.41 Å.", "These energies put the crystal 2 meV per atom above its competing phases of other formulas, which is within the functional's error, so it is taken as level with them, which narrows the chemical potentials' range or fixes them.", "At a charge of −1 the defect can capture a hole from the valence-band top, which frees 0.79 eV. The atoms then move, by 15.6 amu^½ Å in mass-weighted distance, and give 0.43 eV to phonons, so the emission peaks at 0.36 eV. Of that relaxation, 0.06 eV is the correction for the cell's size, mostly for the ions' polarisation beyond it. The motion and its forces are only those within the cell. By the forces that set off that motion, the phonons' mean energy is 4 meV, and so the Huang–Rhys factor is 114. That makes the band 0.10 eV wide at half its height in the cold, and 0.35 eV at 300 K. The two states' parabolas cross 0.07 eV up, which is the classical barrier to capture without light. Any error in HSE06's gap passes into these energies. Stiff modes rule the phonons' mean energy, so the Huang–Rhys factor is a lower bound. In our tests in GaN, this method's emission peaks were 0.15 to 0.9 eV too low.", "At a charge of −1 or above, the vacancy's holes can bond the anions around it in many ways. So further starting structures brought those anions together, or moved one towards the empty site. The most promising new structures, if any, were also relaxed in r²SCAN+rVV10, and count where it finds them clearly lower. A still lower one isn't ruled out. The spin isn't settled, since with no unpaired electrons the charge of −1 lies only about 0.13 eV higher than with two. That near the valence-band top, and at so high a charge, (+2/0) may not lie in the gap at all, given the error of the correction for the cell's size. That near the conduction-band bottom, and at so high a charge, (−2/−3) may not lie in the gap at all, given the error of the correction for the cell's size.", "These further numbers aren't settled. At a charge of −2 the search for a trapped hole found one that is bound by 1.41 eV, but only 24% of it lies on its leading atom.", "With the Fermi level at the conduction-band bottom, Cd on Ga's site and a distant vacancy of Cd together cost 1.2 eV less, so there this vacancy may turn into such a pair.", "At a charge of +3, where it isn't stable, the last carriers may be the band's own, which only so small a cell holds near the defect. The size correction reaches 2.0 eV, so the energy at a charge of −3 is less sure. The level (+2/0) lies inside r²SCAN's own valence band, and would leave the gap if it moved with that edge to HSE06's. The level (−2/−3) lies inside r²SCAN's own conduction band, and would leave the gap if it moved with that edge to HSE06's. The depth of the level (−2/−3) is nearly all the valence-band top's move to HSE06's and the size correction, so it may in truth be shallow. The charge −1 is stable by only 0.08 eV, which is within this method's error, so it may not be stable at all. Each charge's spin was chosen at a k-point that splits degenerate levels, and in PBEsol unless another came close there, so a higher one may be the true one. At a charge of +2 it has in effect become Se on Ga's site beside a vacancy of Se. No barrier to that change was calculated, so a plain vacancy may persist, with other levels. Only the nearest neighbours are listed, so longer bonds may be left out."]}, "run_times": {"this_property": ["Our DFT code, r²SCAN single point, 2 runs (8 atoms): 9 s (75 k-points) and 14 s (200 k-points) on 4 vCPUs (AMD EPYC).", "Our DFT code, r²SCAN single point with band energies, 3 runs (8 atoms, 5×5×5 k-mesh): from 10 s (bands at 3 k-points) to 25 s (bands at 70 k-points) on 4 vCPUs (AMD EPYC), summing to 47 s.", "Our DFT code, HSE06 single point with band energies (8 atoms, 75 k-points, bands at 1 k-point): 47 s on 16 vCPUs (AMD EPYC).", "Our DFT code, r²SCAN DFPT Γ-point phonons, permittivity and Born charges with their ground state (8 atoms, 5×5×5 k-mesh, further k-points of its own for the field's response): 67 s on 16 vCPUs (AMD EPYC).", "pydefect, finite-size charge corrections, 51 runs: 2 to 8 s each on 4 vCPUs, summing to 2.1 min.", "Its runs, timed or not, include those on the perfect crystal, and any on an element, but not those behind its hull of competing phases."]}}